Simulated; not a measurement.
{"material": "amorphous Si₆₈Y₂₄Sr₈ oxide", "nominal_atomic_percent": {"O": 64.29, "Si": 24.29, "Sr": 2.86, "Y": 8.57}, "how_its_cells_were_made": "The learned potential PET-MAD-S 1.6 cooled 6 melts of about 98 atoms (starting temperature 3900 to 4500 K) at 85 to 99 K/ps, with its pressure corrected to DFT's, to 45% of their starting temperature, and then to 300 K in a few ps. VASP, in r²SCAN+rVV10 without spin, then relaxed each glass's atoms and volume at 0 K. Springs kept the hot anions from pairing. So fast a quench leaves more disorder than a real glass has, and the composition may really crystallise or unmix.", "cell": "Number 5 of 6. One cell's values scatter about the glass's.", "atoms_in_the_cell": {"O": 63, "Si": 24, "Sr": 3, "Y": 8}, "structure": {"method": "A learned potential's quench, last relaxed in r²SCAN+rVV10 by our DFT code.", "cubic_cell_side_angstrom": 11.251, "positions_angstrom": {"O": [[6.12, 9.77, 4.56], [9.49, 3.43, 0.59], [0.93, 5.04, 4.51], [2.43, 1.05, 3.04], [10.0, 8.85, 3.71], [4.95, 6.24, 0.47], [6.36, 0.96, 3.84], [6.05, 5.83, 4.67], [8.1, 10.63, 3.36], [7.26, 6.69, 1.78], [3.64, 1.59, 7.43], [4.61, 2.77, 3.65], [10.67, 6.51, 10.75], [8.26, 8.27, 8.2], [9.75, 10.74, 5.59], [7.87, 2.47, 10.0], [2.51, 2.56, 5.08], [3.43, 5.76, 5.0], [9.11, 2.22, 5.42], [10.23, 8.27, 6.33], [1.45, 5.82, 6.86], [3.95, 2.4, 9.99], [1.44, 6.43, 1.6], [9.82, 10.84, 10.2], [7.81, 0.86, 7.75], [4.85, 7.82, 5.82], [5.96, 2.71, 8.26], [5.29, 0.33, 9.07], [0.35, 4.58, 9.05], [7.26, 10.81, 10.94], [4.36, 3.94, 6.6], [3.06, 11.19, 11.1], [0.3, 9.38, 0.28], [6.36, 6.42, 8.04], [0.81, 9.94, 5.03], [7.15, 3.44, 3.1], [9.02, 0.96, 1.1], [10.78, 11.1, 2.77], [9.01, 4.77, 9.69], [1.68, 7.62, 4.89], [10.7, 3.85, 6.67], [4.38, 7.49, 3.24], [5.66, 2.0, 1.42], [5.25, 10.3, 6.77], [1.82, 3.27, 7.46], [1.18, 10.61, 9.51], [5.59, 10.34, 1.98], [9.12, 9.61, 1.25], [7.0, 4.64, 0.1], [7.16, 7.2, 10.43], [2.55, 3.58, 2.38], [10.67, 2.63, 2.7], [10.76, 8.79, 8.88], [9.98, 5.87, 2.56], [3.39, 9.81, 4.92], [2.85, 8.62, 10.84], [8.44, 4.86, 5.5], [5.88, 8.94, 8.97], [2.0, 9.19, 2.71], [8.17, 3.47, 7.52], [10.13, 6.4, 8.1], [0.3, 1.59, 0.46], [3.45, 9.92, 8.64]], "Si": [[3.02, 2.49, 3.48], [9.81, 7.97, 7.87], [9.16, 3.63, 6.2], [6.46, 10.65, 3.25], [11.09, 9.83, 10.06], [4.84, 9.38, 5.48], [2.65, 9.97, 10.06], [4.7, 6.7, 4.58], [0.72, 4.5, 7.45], [3.17, 2.93, 6.54], [7.54, 2.26, 8.43], [10.21, 2.09, 1.26], [6.03, 2.35, 2.97], [2.05, 9.1, 4.33], [9.52, 10.12, 2.75], [10.37, 5.62, 9.5], [8.74, 10.88, 0.18], [6.9, 7.65, 8.89], [8.32, 3.84, 10.8], [5.01, 10.12, 8.35], [6.57, 6.29, 0.41], [10.52, 9.39, 5.21], [1.86, 6.06, 5.28], [4.66, 1.82, 8.68]], "Sr": [[0.12, 1.35, 4.66], [4.37, 3.92, 0.64], [1.51, 1.89, 9.67]], "Y": [[6.32, 4.88, 6.65], [0.52, 4.63, 2.52], [5.35, 0.27, 0.22], [7.99, 5.41, 3.34], [1.42, 11.06, 1.57], [3.26, 7.53, 1.41], [10.79, 7.47, 1.37], [7.9, 0.45, 5.68]]}}, "density": {"method": "The volume that VASP's r²SCAN+rVV10 gave after the learned potential's quench.", "known_error": "It was 4% from the measured density (root mean square) in 45 oxide glasses and dense films.", "g_per_cm3": 3.1}, "thermal_conductivity": {"method": "Calculated by the harmonic theory of Allen and Feldman, in r²SCAN+rVV10 without spin, by our plane-wave PAW DFT code. That relaxed the cell's atoms again at its volume, to 0.003 eV/Å, and found its force constants by perturbation theory, at 500 eV and Γ. They were interpolated to 4×4×4 wavevectors, with the long-ranged forces of the Born charges. A mode's diffusivity sums its couplings to the others by the heat flux, and we gave that sum's delta function a Gaussian's standard deviation of 1.4 meV, which is four spacings of the lower half of the modes. The modes have Bose–Einstein statistics, and the structure is frozen at every temperature. Anharmonicity, the long free paths of sound waves, any electrons' heat and a film's interfaces are left out.", "known_error": "It usually reads low, and it failed its check on films. For about 55 bulk oxide glasses at room temperature, it gave a median 0.8 of the measured value, and 0.65 to 1.1 for eight in ten. About a quarter of those were measured as diffusivities, which we multiplied by our own heat capacities. For 19 oxide and nitride films the median was 0.8 too, but that range was 0.5 to 1.6, and it predicted the changes between one laboratory's films no better than assuming none. In–Zn and In–Ga–Zn oxides read 0.45 to 0.75, and no oxide of Hf or Zr could be checked. Other temperatures are nearly unchecked, and the cold values can be much lower still, as Si₃N₄'s was at 100 K.", "at_300_k_w_per_m_k": 0.753, "along_x_y_and_z_at_300_k_w_per_m_k": [0.87, 0.694, 0.696], "by_temperature_w_per_m_k": {"100 K": 0.41, "150 K": 0.545, "200 K": 0.638, "250 K": 0.704, "300 K": 0.753, "400 K": 0.822, "500 K": 0.866, "600 K": 0.894}}, "dielectric_response": {"method": "Perturbation theory in r²SCAN+rVV10 by our DFT code, on a shifted 2×2×2 mesh, with the ions' part from the harmonic modes at Γ. One soft mode can dominate that part in a cell.", "known_error": "These weren't themselves checked against measurements. In 356 oxide cells both constants were a median 2% above those of a method in VASP, whose static constant erred by about 25% against measured oxides. That one was 1.6 to 1.8 times too high for five of nine films with much La or Zr, and only 0.4 to 0.6 of the four highest measured constants, those of Nb₂O₅, SrTa₂O₆, LaLuO₃ and a bismuth borate.", "electronic_dielectric_constant": 2.59, "static_dielectric_constant": 7.22, "mean_born_charges_e": {"O": -1.8, "Si": 3.24, "Sr": 2.4, "Y": 3.53}}, "run_times": ["r²SCAN+rVV10 relaxation, perturbation theory with a field and Allen–Feldman sums in our DFT code (98 atoms): 486 s on 16 vCPUs (AMD EPYC)."]}